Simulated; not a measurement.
{"formula": "TlCl", "space_group": "Pm-3m", "property": "the elastic constants, and the bulk, shear and Young's moduli, in a hybrid", "method": {"name": "small strains in a hybrid, starting from the crystal as relaxed in r²SCAN0", "program": "dft", "run_in": "r²SCAN0", "as_run": ["The DFT code strained the relaxed crystal in r²SCAN0. Its stresses are corrected for a coarse k-mesh by runs of r²SCAN."], "in_general": "The crystal is strained slightly along each independent direction, in the hybrid that relaxed it and its own magnetic order. Each cell's atoms are relaxed on a coarse k-mesh, and r²SCAN's change of stress on a fine one corrects for that, except in a magnetic or correlated insulator, or where a strain nearly closes r²SCAN's gap. The moduli are Hill's means at 0 K. The DFT code relaxes the crystal and each strained cell's atoms, and gives the stresses. Our own scripts combine them and fit the constants."}, "notes": ["The DFT code strained the relaxed crystal in r²SCAN0. Its stresses are corrected for a coarse k-mesh by runs of r²SCAN."], "values": {"bulk_modulus_in_GPa": 28, "shear_modulus_in_GPa": 11, "Young's_modulus_in_GPa": 30}, "structure": {"cell": {"a": 3.841}, "sites": [["Tl", "1a", 0, 0, 0], ["Cl", "1b", 0.5, 0.5, 0.5]], "relaxed_in": "r²SCAN0", "starting_structure": "a measured one from the Crystallography Open Database"}, "notes_on_the_results": {"notes": ["Elastic constants in GPa (atoms relaxed under strains of about 1%): C₁₁ = 47.5, C₁₂ = 17.8, C₄₄ = 9.2.", "A polycrystal, by Hill's mean: bulk modulus 27.7 GPa, shear modulus 11.2 GPa, Young's modulus 29.6 GPa, Poisson's ratio 0.32.", "Held at the hybrid's lattice and not its own, and with its atoms relaxed, r²SCAN gives a bulk modulus of 27.9 GPa and a shear modulus of 11.1 GPa."]}, "run_times": {"this_calculation": ["r²SCAN relaxation in a fixed cell for the elastic constants, 3 runs (2 atoms, 500 k-points, 1 step): 3 to 6 s each on 4 vCPUs (AMD EPYC), summing to 15 s.", "r²SCAN0 relaxation in a fixed cell for the elastic constants, 2 runs (2 atoms, 5×5×5 k-mesh, 1 step): 14 to 20 s each on 16 vCPUs (AMD EPYC).", "r²SCAN single point for the elastic constants, 4 runs (2 atoms): from 1 s (5×5×5 k-mesh) to 3 s (500 k-points) on 4 vCPUs (AMD EPYC), summing to 7 s.", "Together these used 11 vCPU-minutes."]}}